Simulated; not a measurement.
{"material": "amorphous Si₀.₉Sc₀.₁O₁.₉₅ on 4H-SiC", "family": "amorphous insulators on GaN and silicon carbide", "design": {"channel": "4H-SiC", "host": "Si", "guest": "Sc", "share": 0.1, "nitrogen": 0}, "what": "one periodic stack of amorphous Si₀.₉Sc₀.₁O₁.₉₅ and 4H-SiC(0001), with two interfaces", "formula": "Sc4C120H24O84Si153", "method": "Quenched from the melt with the learned potential PET-MAD, and partly relaxed in r²SCAN with the channel's inner planes held. The barriers use this stack's line-up, HSE06 edges for the channel, and dielectric-dependent PBE0 edges for the vibrating glass. The channel is two mirrored halves, whose backs are capped with hydrogen and face each other across a gap.", "check_against_measurements": {"summary": "Barriers for holes were compared with 18 photoemission values from three groups, mostly of simple oxides on GaN. A change of insulator within one group's values was 0.63 eV off, against 1.03 eV for predicting no change, but among the metal oxides alone it was hardly better than predicting no change. Barriers for electrons failed the same check (1.6 eV off, no better than no change), and oxynitrides, the interface's own dipole and the other properties are unchecked.", "properties": {"barrier for holes": {"bar": "missed, with an error in a change of 0.63 eV, where 0.5 was allowed and predicting no change gives 1.03", "least_change_taken_as_resolved": "0.65 eV"}}, "failed": {"barrier for electrons": "an error in a change of 1.63 eV, against a bar of 0.50 and 1.60 for predicting no change"}}, "known_limit": "Against 12 measured cases on GaN and SiC, ten of this method's conduction edges were within about 0.8 eV, as often high as low. MgO's was about 3 eV too low, and that of an oxide of Al and Ti 1.5 eV too high. So a change in the barrier for electrons between insulators was no better than predicting none.", "caveats": ["By our own rule, a cell is partly crystallised if its cations' strongest Bragg peak is over half a perfect crystal's. Glassy ones have 0.15 to 0.4 of it, and some lie between.", "The hybrid's gaps of these glasses can miss those of real films by about 2 eV either way. Silica's is 9.9 eV against a measured 8.9 (Afanas'ev and Stesmans, 2000), and MgO's barriers on GaN are 2.3 eV for holes and 0.1 for electrons, against a measured 1.2 and 2.8 (Supardan and colleagues, 2019)."], "against_photoemission": "This very pair wasn't compared. In the check's SiO₂ on 4H-SiC, the insulator's conduction edge over the channel's valence edge is 0.13 eV above one group's measured value, and the barrier for holes is 0.88 eV above one group's measured value. This design may miss by another amount.", "quench_ps": 13.8, "partly_crystallised": false, "strongest_bragg_peak_of_the_cations": 0.199, "barriers_ev": {"electrons": 2.708, "holes": 3.281}, "r2scan_gap_at_one_k_point_ev": 2.993, "largest_force_left_ev_angstrom": 0.034, "structure_from_learned_potential": {"lattice_angstrom": [[9.228, 5.328, 0.0], [-9.228, 5.328, 0.0], [0.0, 0.0, 46.558]], "sites_fractional": [["Si", 0.9991, 0.5002, 0.5871], ["Si", 0.1649, 0.8326, 0.5877], ["Si", 0.9968, 0.9987, 0.5871], ["Si", 0.166, 0.3352, 0.5872], ["Si", 0.3269, 0.6659, 0.5889], ["Si", 0.3268, 0.1715, 0.5908], ["Si", 0.4991, 0.508, 0.5876], ["Si", 0.6679, 0.8335, 0.587], ["Si", 0.4978, 0.999, 0.5914], ["Si", 0.6657, 0.3374, 0.5886], ["Si", 0.8355, 0.6626, 0.5892], ["Si", 0.8325, 0.1613, 0.5899], ["C", 0.1649, 0.6671, 0.5734], ["C", 0.3331, 0.0045, 0.5773], ["C", 0.1636, 0.1664, 0.5746], ["C", 0.3311, 0.5029, 0.5742], ["C", 0.4973, 0.8326, 0.5764], ["C", 0.4961, 0.3352, 0.5763], ["C", 0.6705, 0.6675, 0.5747], ["C", 0.8321, 0.0002, 0.5734], ["C", 0.6654, 0.1664, 0.5775], ["C", 0.8325, 0.4984, 0.5741], ["C", 0.9984, 0.8321, 0.5753], ["C", 0.9963, 0.3309, 0.5757], ["Si", 0.1665, 0.6667, 0.5339], ["Si", 0.3338, 0.0014, 0.5355], ["Si", 0.1664, 0.1665, 0.5343], ["Si", 0.3329, 0.5009, 0.5341], ["Si", 0.4991, 0.8333, 0.5351], ["Si", 0.4988, 0.3333, 0.535], ["Si", 0.6678, 0.6668, 0.5344], ["Si", 0.8333, 0.0004, 0.5339], ["Si", 0.6664, 0.1662, 0.5355], ["Si", 0.8332, 0.4999, 0.5341], ["Si", 0.9993, 0.8326, 0.5345], ["Si", 0.9988, 0.3324, 0.5347], ["C", 0.1667, 0.5, 0.5211], ["C", 0.3333, 0.8333, 0.5211], ["C", 0.1667, 1.0, 0.5211], ["C", 0.3333, 0.3333, 0.5211], ["C", 0.5, 0.6667, 0.5211], ["C", 0.5, 0.1667, 0.5211], ["C", 0.6667, 0.5, 0.5211], ["C", 0.8333, 0.8333, 0.5211], ["C", 0.6667, 1.0, 0.5211], ["C", 0.8333, 0.3333, 0.5211], ["C", 0.0, 0.6667, 0.5211], ["C", 0.0, 0.1667, 0.5211], ["Si", 0.1667, 0.5, 0.4804], ["Si", 0.3333, 0.8333, 0.4804], ["Si", 0.1667, 1.0, 0.4804], ["Si", 0.3333, 0.3333, 0.4804], ["Si", 0.5, 0.6667, 0.4804], ["Si", 0.5, 0.1667, 0.4804], ["Si", 0.6667, 0.5, 0.4804], ["Si", 0.8333, 0.8333, 0.4804], ["Si", 0.6667, 1.0, 0.4804], ["Si", 0.8333, 0.3333, 0.4804], ["Si", 0.0, 0.6667, 0.4804], ["Si", 0.0, 0.1667, 0.4804], ["C", 0.1667, 0.6667, 0.4669], ["C", 0.3333, 0.0, 0.4669], ["C", 0.1667, 0.1667, 0.4669], ["C", 0.3333, 0.5, 0.4669], ["C", 0.5, 0.8333, 0.4669], ["C", 0.5, 0.3333, 0.4669], ["C", 0.6667, 0.6667, 0.4669], ["C", 0.8333, 0.0, 0.4669], ["C", 0.6667, 0.1667, 0.4669], ["C", 0.8333, 0.5, 0.4669], ["C", 0.0, 0.8333, 0.4669], ["C", 0.0, 0.3333, 0.4669], ["Si", 0.1667, 0.6667, 0.4264], ["Si", 0.3333, 0.0, 0.4264], ["Si", 0.1667, 0.1667, 0.4264], ["Si", 0.3333, 0.5, 0.4264], ["Si", 0.5, 0.8333, 0.4264], ["Si", 0.5, 0.3333, 0.4264], ["Si", 0.6667, 0.6667, 0.4264], ["Si", 0.8333, 0.0, 0.4264], ["Si", 0.6667, 0.1667, 0.4264], ["Si", 0.8333, 0.5, 0.4264], ["Si", 0.0, 0.8333, 0.4264], ["Si", 0.0, 0.3333, 0.4264], ["C", 1.0, 0.5, 0.413], ["C", 0.1667, 0.8333, 0.413], ["C", 0.0, 0.0, 0.413], ["C", 0.1667, 0.3333, 0.413], ["C", 0.3333, 0.6667, 0.413], ["C", 0.3333, 0.1667, 0.413], ["C", 0.5, 0.5, 0.413], ["C", 0.6667, 0.8333, 0.413], ["C", 0.5, 1.0, 0.413], ["C", 0.6667, 0.3333, 0.413], ["C", 0.8333, 0.6667, 0.413], ["C", 0.8333, 0.1667, 0.413], ["Si", 1.0, 0.5, 0.3723], ["Si", 0.1667, 0.8333, 0.3723], ["Si", 0.0, 0.0, 0.3723], ["Si", 0.1667, 0.3333, 0.3723], ["Si", 0.3333, 0.6667, 0.3723], ["Si", 0.3333, 0.1667, 0.3723], ["Si", 0.5, 0.5, 0.3723], ["Si", 0.6667, 0.8333, 0.3723], ["Si", 0.5, 1.0, 0.3723], ["Si", 0.6667, 0.3333, 0.3723], ["Si", 0.8333, 0.6667, 0.3723], ["Si", 0.8333, 0.1667, 0.3723], ["C", 0.1667, 0.6667, 0.3587], ["C", 0.3333, 0.0, 0.3587], ["C", 0.1667, 0.1667, 0.3587], ["C", 0.3333, 0.5, 0.3587], ["C", 0.5, 0.8333, 0.3587], ["C", 0.5, 0.3333, 0.3587], ["C", 0.6667, 0.6667, 0.3587], ["C", 0.8333, 0.0, 0.3587], ["C", 0.6667, 0.1667, 0.3587], ["C", 0.8333, 0.5, 0.3587], ["C", 0.0, 0.8333, 0.3587], ["C", 0.0, 0.3333, 0.3587], ["H", 0.1667, 0.6667, 0.3358], ["H", 0.3333, 0.0, 0.3358], ["H", 0.1667, 0.1667, 0.3358], ["H", 0.3333, 0.5, 0.3358], ["H", 0.5, 0.8333, 0.3358], ["H", 0.5, 0.3333, 0.3358], ["H", 0.6667, 0.6667, 0.3358], ["H", 0.8333, 0.0, 0.3358], ["H", 0.6667, 0.1667, 0.3358], ["H", 0.8333, 0.5, 0.3358], ["H", 0.0, 0.8333, 0.3358], ["H", 0.0, 0.3333, 0.3358], ["Si", 0.003, 0.5096, 0.9988], ["Si", 0.1704, 0.8354, 0.0005], ["Si", 0.0017, 0.0031, 0.0015], ["Si", 0.1731, 0.3365, 0.9999], ["Si", 0.3392, 0.6687, 0.0005], ["Si", 0.3363, 0.1685, 0.0024], ["Si", 0.5035, 0.501, 0.0016], ["Si", 0.6707, 0.8385, 0.0016], ["Si", 0.5095, 0.0073, 0.9971], ["Si", 0.6688, 0.3363, 0.9995], ["Si", 0.835, 0.6734, 0.0004], ["Si", 0.8393, 0.1749, 0.999], ["C", 0.1704, 0.6689, 0.0132], ["C", 0.3391, 0.0014, 0.0123], ["C", 0.168, 0.1687, 0.0143], ["C", 0.3369, 0.5021, 0.0143], ["C", 0.5034, 0.839, 0.0127], ["C", 0.5039, 0.3353, 0.0148], ["C", 0.6679, 0.6692, 0.0142], ["C", 0.8364, 0.0065, 0.0143], ["C", 0.6702, 0.1703, 0.013], ["C", 0.8361, 0.5055, 0.0127], ["C", 0.004, 0.8363, 0.0141], ["C", 0.0071, 0.3424, 0.0119], ["Si", 0.1667, 0.6663, 0.054], ["Si", 0.3349, 0.0001, 0.0537], ["Si", 0.1664, 0.1671, 0.0545], ["Si", 0.3336, 0.5002, 0.0544], ["Si", 0.5007, 0.8351, 0.0538], ["Si", 0.501, 0.3337, 0.0546], ["Si", 0.6668, 0.6668, 0.0545], ["Si", 0.8337, 0.0016, 0.0543], ["Si", 0.6667, 0.1666, 0.0536], ["Si", 0.8339, 0.5009, 0.0538], ["Si", 0.0006, 0.8336, 0.0544], ["Si", 0.0014, 0.3353, 0.0535], ["C", 0.1667, 0.5, 0.0675], ["C", 0.3333, 0.8333, 0.0675], ["C", 0.1667, 1.0, 0.0675], ["C", 0.3333, 0.3333, 0.0675], ["C", 0.5, 0.6667, 0.0675], ["C", 0.5, 0.1667, 0.0675], ["C", 0.6667, 0.5, 0.0675], ["C", 0.8333, 0.8333, 0.0675], ["C", 0.6667, 1.0, 0.0675], ["C", 0.8333, 0.3333, 0.0675], ["C", 0.0, 0.6667, 0.0675], ["C", 0.0, 0.1667, 0.0675], ["Si", 0.1667, 0.5, 0.1082], ["Si", 0.3333, 0.8333, 0.1082], ["Si", 0.1667, 1.0, 0.1082], ["Si", 0.3333, 0.3333, 0.1082], ["Si", 0.5, 0.6667, 0.1082], ["Si", 0.5, 0.1667, 0.1082], ["Si", 0.6667, 0.5, 0.1082], ["Si", 0.8333, 0.8333, 0.1082], ["Si", 0.6667, 1.0, 0.1082], ["Si", 0.8333, 0.3333, 0.1082], ["Si", 0.0, 0.6667, 0.1082], ["Si", 0.0, 0.1667, 0.1082], ["C", 0.1667, 0.6667, 0.1217], ["C", 0.3333, 0.0, 0.1217], ["C", 0.1667, 0.1667, 0.1217], ["C", 0.3333, 0.5, 0.1217], ["C", 0.5, 0.8333, 0.1217], ["C", 0.5, 0.3333, 0.1217], ["C", 0.6667, 0.6667, 0.1217], ["C", 0.8333, 0.0, 0.1217], ["C", 0.6667, 0.1667, 0.1217], ["C", 0.8333, 0.5, 0.1217], ["C", 0.0, 0.8333, 0.1217], ["C", 0.0, 0.3333, 0.1217], ["Si", 0.1667, 0.6667, 0.1623], ["Si", 0.3333, 0.0, 0.1623], ["Si", 0.1667, 0.1667, 0.1623], ["Si", 0.3333, 0.5, 0.1623], ["Si", 0.5, 0.8333, 0.1623], ["Si", 0.5, 0.3333, 0.1623], ["Si", 0.6667, 0.6667, 0.1623], ["Si", 0.8333, 0.0, 0.1623], ["Si", 0.6667, 0.1667, 0.1623], ["Si", 0.8333, 0.5, 0.1623], ["Si", 0.0, 0.8333, 0.1623], ["Si", 0.0, 0.3333, 0.1623], ["C", 1.0, 0.5, 0.1756], ["C", 0.1667, 0.8333, 0.1756], ["C", 0.0, 0.0, 0.1756], ["C", 0.1667, 0.3333, 0.1756], ["C", 0.3333, 0.6667, 0.1756], ["C", 0.3333, 0.1667, 0.1756], ["C", 0.5, 0.5, 0.1756], ["C", 0.6667, 0.8333, 0.1756], ["C", 0.5, 1.0, 0.1756], ["C", 0.6667, 0.3333, 0.1756], ["C", 0.8333, 0.6667, 0.1756], ["C", 0.8333, 0.1667, 0.1756], ["Si", 1.0, 0.5, 0.2163], ["Si", 0.1667, 0.8333, 0.2163], ["Si", 0.0, 0.0, 0.2163], ["Si", 0.1667, 0.3333, 0.2163], ["Si", 0.3333, 0.6667, 0.2163], ["Si", 0.3333, 0.1667, 0.2163], ["Si", 0.5, 0.5, 0.2163], ["Si", 0.6667, 0.8333, 0.2163], ["Si", 0.5, 1.0, 0.2163], ["Si", 0.6667, 0.3333, 0.2163], ["Si", 0.8333, 0.6667, 0.2163], ["Si", 0.8333, 0.1667, 0.2163], ["C", 0.1667, 0.6667, 0.2299], ["C", 0.3333, 0.0, 0.2299], ["C", 0.1667, 0.1667, 0.2299], ["C", 0.3333, 0.5, 0.2299], ["C", 0.5, 0.8333, 0.2299], ["C", 0.5, 0.3333, 0.2299], ["C", 0.6667, 0.6667, 0.2299], ["C", 0.8333, 0.0, 0.2299], ["C", 0.6667, 0.1667, 0.2299], ["C", 0.8333, 0.5, 0.2299], ["C", 0.0, 0.8333, 0.2299], ["C", 0.0, 0.3333, 0.2299], ["H", 0.1667, 0.6667, 0.2529], ["H", 0.3333, 0.0, 0.2529], ["H", 0.1667, 0.1667, 0.2529], ["H", 0.3333, 0.5, 0.2529], ["H", 0.5, 0.8333, 0.2529], ["H", 0.5, 0.3333, 0.2529], ["H", 0.6667, 0.6667, 0.2529], ["H", 0.8333, 0.0, 0.2529], ["H", 0.6667, 0.1667, 0.2529], ["H", 0.8333, 0.5, 0.2529], ["H", 0.0, 0.8333, 0.2529], ["H", 0.0, 0.3333, 0.2529], ["O", 0.2016, 0.6633, 0.9229], ["O", 0.0129, 0.5168, 0.6223], ["Si", 0.7759, 0.6153, 0.7706], ["O", 0.9477, 0.6677, 0.7687], ["O", 0.3475, 0.1167, 0.8052], ["Si", 0.6707, 0.2998, 0.6911], ["Si", 0.3494, 0.4463, 0.7676], ["O", 0.487, 0.829, 0.9211], ["O", 0.204, 0.0094, 0.758], ["O", 0.6241, 0.2254, 0.8089], ["Si", 0.8348, 0.8478, 0.9534], ["O", 0.8443, 0.6417, 0.6242], ["O", 0.8099, 0.4366, 0.8429], ["O", 0.831, 0.8716, 0.9201], ["Si", 0.7554, 0.4983, 0.6454], ["Si", 0.0787, 0.3017, 0.8652], ["Sc", 0.3529, 0.724, 0.798], ["Si", 0.5115, 0.5478, 0.6559], ["O", 0.851, 0.1996, 0.9649], ["O", 0.8345, 0.1299, 0.6251], ["O", 0.3436, 0.9174, 0.6758], ["O", 0.6892, 0.8407, 0.9667], ["O", 0.4541, 0.0329, 0.8481], ["O", 0.3713, 0.3035, 0.9211], ["O", 0.7242, 0.2462, 0.718], ["O", 0.4597, 0.0508, 0.9065], ["Si", 0.5473, 0.9966, 0.927], ["O", 0.945, 0.9175, 0.7347], ["Si", 0.0719, 0.8747, 0.8952], ["O", 0.1083, 0.1963, 0.6674], ["O", 0.7405, 0.7459, 0.7684], ["O", 0.8148, 0.9265, 0.6692], ["Si", 0.8352, 0.9821, 0.6365], ["O", 0.874, 0.4024, 0.7877], ["Si", 0.5491, 0.3832, 0.7363], ["O", 0.6897, 0.848, 0.6217], ["O", 0.0154, 0.7457, 0.9191], ["O", 0.4938, 0.9904, 0.6265], ["O", 0.5734, 0.1762, 0.668], ["O", 0.8002, 0.3941, 0.9013], ["O", 0.6568, 0.5466, 0.663], ["Si", 0.7875, 0.8843, 0.746], ["O", 0.3468, 0.6653, 0.9661], ["Si", 0.3723, 0.033, 0.8766], ["Si", 0.3485, 0.3305, 0.9546], ["Si", 0.0056, 0.554, 0.7732], ["O", 0.2559, 0.2734, 0.7744], ["O", 0.1313, 0.8669, 0.7089], ["O", 0.9476, 0.138, 0.873], ["O", 0.5529, 0.3426, 0.7035], ["Si", 0.0926, 0.691, 0.942], ["O", 0.1807, 0.1483, 0.7157], ["O", 0.4887, 0.4775, 0.9664], ["O", 0.1487, 0.6374, 0.7912], ["Si", 0.2113, 0.791, 0.6933], ["O", 0.5267, 0.0185, 0.9613], ["O", 0.1682, 0.3553, 0.8352], ["O", 0.1303, 0.0353, 0.9106], ["Si", 0.3175, 0.1583, 0.7737], ["O", 0.0101, 0.404, 0.8714], ["O", 0.3466, 0.1724, 0.8748], ["O", 0.9494, 0.1816, 0.7142], ["O", 0.0253, 0.4762, 0.7432], ["Si", 0.4712, 0.0743, 0.814], ["O", 0.5292, 0.6881, 0.6724], ["Sc", 0.814, 0.3287, 0.94], ["Si", 0.3358, 0.4976, 0.8323], ["O", 0.248, 0.6974, 0.7163], ["O", 0.1199, 0.6655, 0.6694], ["O", 0.7832, 0.0194, 0.76], ["O", 0.7136, 0.9036, 0.8743], ["O", 0.368, 0.3986, 0.6648], ["O", 0.1964, 0.3035, 0.8879], ["O", 0.6769, 0.8234, 0.7185], ["Si", 0.7842, 0.8092, 0.8876], ["O", 0.6756, 0.3412, 0.9648], ["O", 0.9813, 0.9855, 0.9666], ["O", 0.2968, 0.6641, 0.6241], ["O", 0.9404, 0.845, 0.8738], ["O", 0.8341, 0.7011, 0.9654], ["O", 0.3393, 0.6489, 0.8366], ["Si", 0.3552, 0.674, 0.9312], ["O", 0.9811, 0.9936, 0.6223], ["O", 0.1686, 0.8205, 0.9654], ["O", 0.3057, 0.1882, 0.6259], ["O", 0.7136, 0.4993, 0.7446], ["Si", 0.1054, 0.2348, 0.7012], ["O", 0.7177, 0.0865, 0.9146], ["Si", 0.1136, 0.9839, 0.7285], ["O", 0.8029, 0.4312, 0.6721], ["Si", 0.7487, 0.3925, 0.8105], ["O", 0.6725, 0.3626, 0.6231], ["O", 0.996, 0.5347, 0.9616], ["O", 0.1768, 0.3423, 0.6218], ["Si", 0.7763, 0.0736, 0.8812], ["O", 0.3374, 0.1837, 0.9676], ["Si", 0.2414, 0.2757, 0.6449], ["Si", 0.2462, 0.1913, 0.8983], ["O", 0.4005, 0.5258, 0.7986], ["O", 0.6777, 0.6414, 0.8887], ["O", 0.379, 0.5557, 0.9164], ["Si", 0.1863, 0.5334, 0.7278], ["O", 0.4981, 0.5432, 0.6212], ["O", 0.7109, 0.5165, 0.7999], ["O", 0.2025, 0.3339, 0.9648], ["O", 0.1592, 0.8107, 0.6225], ["Sc", 0.4818, 0.4924, 0.8917], ["Si", 0.15, 0.6641, 0.6357], ["Si", 0.6547, 0.8436, 0.685], ["O", 0.4536, 0.9365, 0.7971], ["Sc", 0.8452, 0.2154, 0.7438], ["O", 0.212, 0.8894, 0.8785], ["Si", 0.5018, 0.0083, 0.6614], ["Si", 0.8385, 0.3604, 0.8702], ["O", 0.1889, 0.4132, 0.7071], ["O", 0.742, 0.1839, 0.8635], ["O", 0.4405, 0.4694, 0.8518], ["O", 0.5967, 0.9531, 0.678], ["O", 0.2853, 0.5475, 0.7558], ["O", 0.464, 0.471, 0.7428], ["O", 0.4718, 0.2403, 0.7566]]}, "structure_after_r2scan": {"lattice_angstrom": [[9.228, 5.328, 0.0], [-9.228, 5.328, 0.0], [0.0, 0.0, 46.558]], "sites_fractional": [["Si", 0.9975, 0.4977, 0.5868], ["Si", 0.1638, 0.8304, 0.5879], ["Si", 0.9962, 0.9967, 0.587], ["Si", 0.1651, 0.3329, 0.5872], ["Si", 0.3262, 0.6635, 0.5886], ["Si", 0.3264, 0.1695, 0.5904], ["Si", 0.4981, 0.5054, 0.5873], ["Si", 0.6668, 0.8313, 0.5869], ["Si", 0.4968, 0.9963, 0.5913], ["Si", 0.6643, 0.3353, 0.5885], ["Si", 0.8335, 0.6605, 0.5892], ["Si", 0.8317, 0.1593, 0.59], ["C", 0.164, 0.6654, 0.5734], ["C", 0.3322, 0.0022, 0.5775], ["C", 0.1628, 0.1645, 0.5745], ["C", 0.3301, 0.5006, 0.5742], ["C", 0.4966, 0.8308, 0.5763], ["C", 0.4955, 0.3334, 0.576], ["C", 0.669, 0.6657, 0.5747], ["C", 0.8313, 0.9983, 0.5734], ["C", 0.6645, 0.1646, 0.5777], ["C", 0.8314, 0.4966, 0.574], ["C", 0.9976, 0.8302, 0.5754], ["C", 0.9957, 0.3292, 0.5757], ["Si", 0.1664, 0.6664, 0.5339], ["Si", 0.3335, 0.0009, 0.5355], ["Si", 0.1662, 0.1661, 0.5344], ["Si", 0.3327, 0.5005, 0.5342], ["Si", 0.4989, 0.8328, 0.5351], ["Si", 0.4987, 0.333, 0.535], ["Si", 0.6678, 0.6665, 0.5344], ["Si", 0.8332, 0.0001, 0.5339], ["Si", 0.6664, 0.1659, 0.5356], ["Si", 0.833, 0.4996, 0.5342], ["Si", 0.9991, 0.8322, 0.5346], ["Si", 0.9986, 0.3319, 0.5347], ["C", 0.1667, 0.5, 0.5211], ["C", 0.3333, 0.8333, 0.5211], ["C", 0.1667, 1.0, 0.5211], ["C", 0.3333, 0.3333, 0.5211], ["C", 0.5, 0.6667, 0.5211], ["C", 0.5, 0.1667, 0.5211], ["C", 0.6667, 0.5, 0.5211], ["C", 0.8333, 0.8333, 0.5211], ["C", 0.6667, 1.0, 0.5211], ["C", 0.8333, 0.3333, 0.5211], ["C", 0.0, 0.6667, 0.5211], ["C", 0.0, 0.1667, 0.5211], ["Si", 0.1667, 0.5, 0.4804], ["Si", 0.3333, 0.8333, 0.4804], ["Si", 0.1667, 1.0, 0.4804], ["Si", 0.3333, 0.3333, 0.4804], ["Si", 0.5, 0.6667, 0.4804], ["Si", 0.5, 0.1667, 0.4804], ["Si", 0.6667, 0.5, 0.4804], ["Si", 0.8333, 0.8333, 0.4804], ["Si", 0.6667, 1.0, 0.4804], ["Si", 0.8333, 0.3333, 0.4804], ["Si", 0.0, 0.6667, 0.4804], ["Si", 0.0, 0.1667, 0.4804], ["C", 0.1667, 0.6667, 0.4669], ["C", 0.3333, 0.0, 0.4669], ["C", 0.1667, 0.1667, 0.4669], ["C", 0.3333, 0.5, 0.4669], ["C", 0.5, 0.8333, 0.4669], ["C", 0.5, 0.3333, 0.4669], ["C", 0.6667, 0.6667, 0.4669], ["C", 0.8333, 0.0, 0.4669], ["C", 0.6667, 0.1667, 0.4669], ["C", 0.8333, 0.5, 0.4669], ["C", 0.0, 0.8333, 0.4669], ["C", 0.0, 0.3333, 0.4669], ["Si", 0.1667, 0.6667, 0.4264], ["Si", 0.3333, 0.0, 0.4264], ["Si", 0.1667, 0.1667, 0.4264], ["Si", 0.3333, 0.5, 0.4264], ["Si", 0.5, 0.8333, 0.4264], ["Si", 0.5, 0.3333, 0.4264], ["Si", 0.6667, 0.6667, 0.4264], ["Si", 0.8333, 0.0, 0.4264], ["Si", 0.6667, 0.1667, 0.4264], ["Si", 0.8333, 0.5, 0.4264], ["Si", 0.0, 0.8333, 0.4264], ["Si", 0.0, 0.3333, 0.4264], ["C", 1.0, 0.5, 0.413], ["C", 0.1667, 0.8333, 0.413], ["C", 0.0, 0.0, 0.413], ["C", 0.1667, 0.3333, 0.413], ["C", 0.3333, 0.6667, 0.413], ["C", 0.3333, 0.1667, 0.413], ["C", 0.5, 0.5, 0.413], ["C", 0.6667, 0.8333, 0.413], ["C", 0.5, 1.0, 0.413], ["C", 0.6667, 0.3333, 0.413], ["C", 0.8333, 0.6667, 0.413], ["C", 0.8333, 0.1667, 0.413], ["Si", 1.0, 0.5, 0.3723], ["Si", 0.1667, 0.8333, 0.3723], ["Si", 0.0, 0.0, 0.3723], ["Si", 0.1667, 0.3333, 0.3723], ["Si", 0.3333, 0.6667, 0.3723], ["Si", 0.3333, 0.1667, 0.3723], ["Si", 0.5, 0.5, 0.3723], ["Si", 0.6667, 0.8333, 0.3723], ["Si", 0.5, 1.0, 0.3723], ["Si", 0.6667, 0.3333, 0.3723], ["Si", 0.8333, 0.6667, 0.3723], ["Si", 0.8333, 0.1667, 0.3723], ["C", 0.1667, 0.6667, 0.3587], ["C", 0.3333, 0.0, 0.3587], ["C", 0.1667, 0.1667, 0.3587], ["C", 0.3333, 0.5, 0.3587], ["C", 0.5, 0.8333, 0.3587], ["C", 0.5, 0.3333, 0.3587], ["C", 0.6667, 0.6667, 0.3587], ["C", 0.8333, 0.0, 0.3587], ["C", 0.6667, 0.1667, 0.3587], ["C", 0.8333, 0.5, 0.3587], ["C", 0.0, 0.8333, 0.3587], ["C", 0.0, 0.3333, 0.3587], ["H", 0.1667, 0.6667, 0.3358], ["H", 0.3333, 0.0, 0.3358], ["H", 0.1667, 0.1667, 0.3358], ["H", 0.3333, 0.5, 0.3358], ["H", 0.5, 0.8333, 0.3358], ["H", 0.5, 0.3333, 0.3358], ["H", 0.6667, 0.6667, 0.3358], ["H", 0.8333, 0.0, 0.3358], ["H", 0.6667, 0.1667, 0.3358], ["H", 0.8333, 0.5, 0.3358], ["H", 0.0, 0.8333, 0.3358], ["H", 0.0, 0.3333, 0.3358], ["Si", 0.0016, 0.507, 0.9992], ["Si", 0.1689, 0.833, 0.0003], ["Si", 0.0001, 0.0007, 0.0013], ["Si", 0.1718, 0.3343, 0.9999], ["Si", 0.3375, 0.6659, 0.0006], ["Si", 0.3348, 0.1664, 0.0022], ["Si", 0.5017, 0.4986, 0.0014], ["Si", 0.6692, 0.8361, 0.0014], ["Si", 0.5076, 0.0043, 0.9973], ["Si", 0.6671, 0.3341, 0.9996], ["Si", 0.8337, 0.6712, 0.0004], ["Si", 0.8375, 0.1723, 0.999], ["C", 0.1695, 0.6671, 0.0133], ["C", 0.3376, 0.9995, 0.0121], ["C", 0.1663, 0.1663, 0.0142], ["C", 0.3357, 0.5003, 0.0143], ["C", 0.502, 0.8364, 0.0126], ["C", 0.5025, 0.3333, 0.0147], ["C", 0.6664, 0.667, 0.0141], ["C", 0.8352, 0.0045, 0.0141], ["C", 0.6687, 0.168, 0.013], ["C", 0.8346, 0.5034, 0.0127], ["C", 0.0033, 0.8345, 0.014], ["C", 0.0057, 0.34, 0.0119], ["Si", 0.1665, 0.666, 0.054], ["Si", 0.3346, 0.9997, 0.0536], ["Si", 0.166, 0.1665, 0.0544], ["Si", 0.3334, 0.4998, 0.0543], ["Si", 0.5006, 0.8346, 0.0537], ["Si", 0.5009, 0.3334, 0.0545], ["Si", 0.6663, 0.6662, 0.0544], ["Si", 0.8335, 0.0013, 0.0542], ["Si", 0.6664, 0.1661, 0.0535], ["Si", 0.8335, 0.5006, 0.0538], ["Si", 0.0006, 0.8333, 0.0542], ["Si", 0.0013, 0.3349, 0.0534], ["C", 0.1667, 0.5, 0.0675], ["C", 0.3333, 0.8333, 0.0675], ["C", 0.1667, 1.0, 0.0675], ["C", 0.3333, 0.3333, 0.0675], ["C", 0.5, 0.6667, 0.0675], ["C", 0.5, 0.1667, 0.0675], ["C", 0.6667, 0.5, 0.0675], ["C", 0.8333, 0.8333, 0.0675], ["C", 0.6667, 1.0, 0.0675], ["C", 0.8333, 0.3333, 0.0675], ["C", 0.0, 0.6667, 0.0675], ["C", 0.0, 0.1667, 0.0675], ["Si", 0.1667, 0.5, 0.1082], ["Si", 0.3333, 0.8333, 0.1082], ["Si", 0.1667, 1.0, 0.1082], ["Si", 0.3333, 0.3333, 0.1082], ["Si", 0.5, 0.6667, 0.1082], ["Si", 0.5, 0.1667, 0.1082], ["Si", 0.6667, 0.5, 0.1082], ["Si", 0.8333, 0.8333, 0.1082], ["Si", 0.6667, 1.0, 0.1082], ["Si", 0.8333, 0.3333, 0.1082], ["Si", 0.0, 0.6667, 0.1082], ["Si", 0.0, 0.1667, 0.1082], ["C", 0.1667, 0.6667, 0.1217], ["C", 0.3333, 0.0, 0.1217], ["C", 0.1667, 0.1667, 0.1217], ["C", 0.3333, 0.5, 0.1217], ["C", 0.5, 0.8333, 0.1217], ["C", 0.5, 0.3333, 0.1217], ["C", 0.6667, 0.6667, 0.1217], ["C", 0.8333, 0.0, 0.1217], ["C", 0.6667, 0.1667, 0.1217], ["C", 0.8333, 0.5, 0.1217], ["C", 0.0, 0.8333, 0.1217], ["C", 0.0, 0.3333, 0.1217], ["Si", 0.1667, 0.6667, 0.1623], ["Si", 0.3333, 0.0, 0.1623], ["Si", 0.1667, 0.1667, 0.1623], ["Si", 0.3333, 0.5, 0.1623], ["Si", 0.5, 0.8333, 0.1623], ["Si", 0.5, 0.3333, 0.1623], ["Si", 0.6667, 0.6667, 0.1623], ["Si", 0.8333, 0.0, 0.1623], ["Si", 0.6667, 0.1667, 0.1623], ["Si", 0.8333, 0.5, 0.1623], ["Si", 0.0, 0.8333, 0.1623], ["Si", 0.0, 0.3333, 0.1623], ["C", 1.0, 0.5, 0.1756], ["C", 0.1667, 0.8333, 0.1756], ["C", 0.0, 0.0, 0.1756], ["C", 0.1667, 0.3333, 0.1756], ["C", 0.3333, 0.6667, 0.1756], ["C", 0.3333, 0.1667, 0.1756], ["C", 0.5, 0.5, 0.1756], ["C", 0.6667, 0.8333, 0.1756], ["C", 0.5, 1.0, 0.1756], ["C", 0.6667, 0.3333, 0.1756], ["C", 0.8333, 0.6667, 0.1756], ["C", 0.8333, 0.1667, 0.1756], ["Si", 1.0, 0.5, 0.2163], ["Si", 0.1667, 0.8333, 0.2163], ["Si", 0.0, 0.0, 0.2163], ["Si", 0.1667, 0.3333, 0.2163], ["Si", 0.3333, 0.6667, 0.2163], ["Si", 0.3333, 0.1667, 0.2163], ["Si", 0.5, 0.5, 0.2163], ["Si", 0.6667, 0.8333, 0.2163], ["Si", 0.5, 1.0, 0.2163], ["Si", 0.6667, 0.3333, 0.2163], ["Si", 0.8333, 0.6667, 0.2163], ["Si", 0.8333, 0.1667, 0.2163], ["C", 0.1667, 0.6667, 0.2299], ["C", 0.3333, 0.0, 0.2299], ["C", 0.1667, 0.1667, 0.2299], ["C", 0.3333, 0.5, 0.2299], ["C", 0.5, 0.8333, 0.2299], ["C", 0.5, 0.3333, 0.2299], ["C", 0.6667, 0.6667, 0.2299], ["C", 0.8333, 0.0, 0.2299], ["C", 0.6667, 0.1667, 0.2299], ["C", 0.8333, 0.5, 0.2299], ["C", 0.0, 0.8333, 0.2299], ["C", 0.0, 0.3333, 0.2299], ["H", 0.1667, 0.6667, 0.2529], ["H", 0.3333, 0.0, 0.2529], ["H", 0.1667, 0.1667, 0.2529], ["H", 0.3333, 0.5, 0.2529], ["H", 0.5, 0.8333, 0.2529], ["H", 0.5, 0.3333, 0.2529], ["H", 0.6667, 0.6667, 0.2529], ["H", 0.8333, 0.0, 0.2529], ["H", 0.6667, 0.1667, 0.2529], ["H", 0.8333, 0.5, 0.2529], ["H", 0.0, 0.8333, 0.2529], ["H", 0.0, 0.3333, 0.2529], ["O", 0.1971, 0.6552, 0.923], ["O", 0.01, 0.5133, 0.6221], ["Si", 0.7692, 0.5969, 0.7703], ["O", 0.9409, 0.6486, 0.7687], ["O", 0.3391, 0.0996, 0.8051], ["Si", 0.6645, 0.2905, 0.6903], ["Si", 0.3427, 0.4294, 0.7681], ["O", 0.4823, 0.8184, 0.9213], ["O", 0.1929, 0.9916, 0.7582], ["O", 0.615, 0.2082, 0.8087], ["Si", 0.8325, 0.8437, 0.9533], ["O", 0.8396, 0.6379, 0.6243], ["O", 0.7994, 0.4193, 0.843], ["O", 0.8282, 0.8631, 0.9198], ["Si", 0.7512, 0.494, 0.6453], ["Si", 0.0695, 0.285, 0.8656], ["Sc", 0.3447, 0.7068, 0.7993], ["Si", 0.5081, 0.5432, 0.6556], ["O", 0.8481, 0.1958, 0.9647], ["O", 0.8342, 0.1267, 0.6251], ["O", 0.3461, 0.9019, 0.6765], ["O", 0.6875, 0.8378, 0.9664], ["O", 0.4463, 0.0187, 0.8483], ["O", 0.3666, 0.295, 0.921], ["O", 0.7181, 0.2347, 0.7169], ["O", 0.4551, 0.0391, 0.9066], ["Si", 0.5434, 0.9861, 0.9273], ["O", 0.9373, 0.8981, 0.7332], ["Si", 0.0667, 0.8628, 0.8953], ["O", 0.1076, 0.1856, 0.6671], ["O", 0.7344, 0.7276, 0.7672], ["O", 0.816, 0.9197, 0.669], ["Si", 0.8353, 0.9788, 0.6363], ["O", 0.8659, 0.3848, 0.7883], ["Si", 0.5419, 0.3656, 0.7363], ["O", 0.6899, 0.8453, 0.6216], ["O", 0.0087, 0.7337, 0.9192], ["O", 0.4908, 0.9821, 0.6263], ["O", 0.5656, 0.1672, 0.6674], ["O", 0.7904, 0.3788, 0.901], ["O", 0.6518, 0.5398, 0.6634], ["Si", 0.7819, 0.8673, 0.7452], ["O", 0.3426, 0.6585, 0.9661], ["Si", 0.3664, 0.0205, 0.877], ["Si", 0.3453, 0.327, 0.9543], ["Si", 0.9974, 0.5342, 0.7737], ["O", 0.2481, 0.2564, 0.7744], ["O", 0.1304, 0.855, 0.7085], ["O", 0.9391, 0.1219, 0.8732], ["O", 0.5452, 0.3305, 0.7032], ["Si", 0.0896, 0.6845, 0.9422], ["O", 0.1734, 0.1327, 0.7158], ["O", 0.4857, 0.4735, 0.9661], ["O", 0.1409, 0.615, 0.7917], ["Si", 0.2096, 0.7773, 0.6934], ["O", 0.5238, 0.0121, 0.9614], ["O", 0.1594, 0.3364, 0.8355], ["O", 0.1266, 0.0233, 0.9108], ["Si", 0.3086, 0.1404, 0.7735], ["O", 0.0008, 0.3876, 0.8712], ["O", 0.3408, 0.1599, 0.875], ["O", 0.9414, 0.1644, 0.7131], ["O", 0.0181, 0.4569, 0.7436], ["Si", 0.4626, 0.0579, 0.8142], ["O", 0.5266, 0.6858, 0.6713], ["Sc", 0.8117, 0.3258, 0.9405], ["Si", 0.3264, 0.4784, 0.833], ["O", 0.2398, 0.6797, 0.7167], ["O", 0.1179, 0.6554, 0.6692], ["O", 0.7794, 0.0026, 0.7596], ["O", 0.7058, 0.8881, 0.8738], ["O", 0.3637, 0.3957, 0.6647], ["O", 0.1866, 0.2889, 0.8886], ["O", 0.6713, 0.8114, 0.7177], ["Si", 0.7801, 0.7979, 0.8875], ["O", 0.6731, 0.3377, 0.9649], ["O", 0.9784, 0.982, 0.9663], ["O", 0.2947, 0.6587, 0.6239], ["O", 0.9361, 0.8339, 0.8737], ["O", 0.832, 0.6976, 0.9654], ["O", 0.3305, 0.6298, 0.8376], ["Si", 0.3496, 0.6643, 0.9314], ["O", 0.9805, 0.9902, 0.6222], ["O", 0.1667, 0.8159, 0.9652], ["O", 0.3059, 0.1854, 0.6256], ["O", 0.7074, 0.4783, 0.7447], ["Si", 0.0991, 0.2192, 0.7008], ["O", 0.712, 0.0717, 0.9145], ["Si", 0.107, 0.9678, 0.7281], ["O", 0.797, 0.4238, 0.6719], ["Si", 0.7392, 0.3751, 0.8105], ["O", 0.6685, 0.3595, 0.623], ["O", 0.9931, 0.5299, 0.9618], ["O", 0.1744, 0.3372, 0.6219], ["Si", 0.7683, 0.0579, 0.8813], ["O", 0.3349, 0.181, 0.9676], ["Si", 0.2399, 0.2704, 0.6446], ["Si", 0.2412, 0.1799, 0.8986], ["O", 0.3904, 0.5075, 0.7993], ["O", 0.6743, 0.6299, 0.889], ["O", 0.3711, 0.5438, 0.9167], ["Si", 0.179, 0.516, 0.7282], ["O", 0.4971, 0.5384, 0.6211], ["O", 0.7017, 0.4986, 0.7995], ["O", 0.2001, 0.3305, 0.9647], ["O", 0.1574, 0.8058, 0.6227], ["Sc", 0.4779, 0.4832, 0.892], ["Si", 0.1483, 0.6586, 0.6354], ["Si", 0.6552, 0.8385, 0.6843], ["O", 0.4456, 0.9195, 0.7974], ["Sc", 0.835, 0.1957, 0.7425], ["O", 0.2065, 0.8765, 0.8787], ["Si", 0.5008, 0.9996, 0.661], ["Si", 0.8289, 0.3432, 0.8701], ["O", 0.1815, 0.3966, 0.7074], ["O", 0.7337, 0.1672, 0.8633], ["O", 0.432, 0.4509, 0.8523], ["O", 0.6043, 0.9539, 0.6774], ["O", 0.2786, 0.5293, 0.7559], ["O", 0.4607, 0.456, 0.7441], ["O", 0.4613, 0.2198, 0.7558]]}, "definitions": "The barrier for holes is the channel's valence edge less the insulator's, and that for electrons is the insulator's conduction edge less the channel's. By our own rule, the glass's valence edge passes over one filled level for every 20 anions, which in oxides usually puts it 0.2 to 0.7 eV under the highest, and with nitrogen can put it further. Its conduction edge passes over up to as many empty levels that are spread over fewer than ten atoms.", "run_times": ["r²SCAN and HSE06 on the channel's crystal (8 atoms): 8 s on 16 vCPUs (Intel Xeon).", "melt, quench and vibrations of the glass with PET-MAD, 6 runs (115 atoms): 929 to 3,135 s each on 4 vCPUs (AMD EPYC, Intel Xeon).", "r²SCAN relaxation of the glass in the DFT code, 6 runs (115 atoms): 183 to 496 s each on 16 vCPUs (AMD EPYC, Intel Xeon).", "levels of the glass in the DFT code, once with HSE06 and twice with dielectric-dependent PBE0, 6 runs (115 atoms): 244 to 432 s each on 16 vCPUs (AMD EPYC, Intel Xeon).", "melt and quench of the insulator on the channel with PET-MAD, 10 runs (289 atoms): 1,184 to 4,136 s each on 16 vCPUs (AMD EPYC, Intel Xeon).", "r²SCAN relaxation of the stack in the DFT code, 10 runs (385 atoms): 173 to 745 s each on 16 vCPUs (AMD EPYC, Intel Xeon)."]}